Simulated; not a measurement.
{"formula": "ScTiAl2", "space_group": "P4/mmm", "property": "a calculation that gave no result", "of": {"calculation": "magnetocrystalline anisotropy", "settings": {"functional": "r2SCAN", "self-consistent": false}}, "method": {"name": "magnetocrystalline anisotropy, for the crystal as relaxed in r²SCAN", "program": "dft"}, "caution": "The crystal's structure or ground state is in some doubt; see the notes after the results.", "structure": {"cell": {"a": 2.916, "c": 8.273}, "sites": [["Sc", "1a", 0, 0, 0], ["Ti", "1b", 0, 0, 0.5], ["Al", "2h", 0.5, 0.5, 0.2642]], "relaxed_in": "r²SCAN", "starting_structure": "a calculated one from the Alexandria database"}, "ground_state": {"method": "r²SCAN", "program": "dft", "energy_above_hull_meV_per_atom": 25, "magnetic_order": "ferrimagnetic", "kind_of_order_is_decided_in_this_method": false}, "notes_on_the_results": {"notes": ["The anisotropy is not settled, since the spins' response to spin–orbit coupling could not be solved.", "The remaining notes are on the crystal's structure and ground state.", "DFT often gives a metal weak moments that the real one lacks, so this one's may not be real."]}, "run_times": {"this_calculation": ["r²SCAN single point with force-theorem magnetic anisotropy, stopped by an error (4 atoms, 486 k-points, spin-polarised): 14 s on 16 vCPUs (AMD EPYC)."]}}